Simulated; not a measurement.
{"title": "an adsorbed CuBr taking Br from the terrace, and leaving as CuBr₂, on Cu(100) with 4 Br on the cell's terrace", "sort": "a metal adatom's uptake of a ligand, and its desorption", "process": "chemical etching, by neutral molecules or atoms in a vacuum, with no ions, light or solvent", "equation": "*CuBr + *Br → CuBr₂(g)", "notation": "A star marks an atom or group that is bound to the metal, and (g) one molecule in the gas. The adatom is written with every ligand that touches it, whether or not that also touches the terrace.", "surface": "Cu(100), with one Cu adatom as *CuBr, and 4 further Br on the terrace in each cell (3.9 per nm²). A learned potential relaxed 240 arrangements, and DFT 3 of the lowest that have just those ligands on the adatom, a further Br near it and a whole terrace. The lowest that kept those ligands and the terrace in DFT began the search for paths. But the energies count from a form that r²SCAN+rVV10 puts about 0.12 eV lower. It came from a later check, which compared the minima that DFT had already met with any new ones that a learned potential proposed and DFT relaxed, with the further Br at any distance. Another may be lower still.", "series": [{"series": "A metal's adatom takes a ligand from the terrace and desorbs (the element that it takes: Br; the atoms of that element that it already has: 1; its other ligands, which are O atoms: 0; the atoms of that element on the cell's terrace: 4)", "what_changes": "the metal and its face", "here": "Cu on Cu(100)"}, {"series": "A metal's adatom takes a ligand from the terrace and desorbs (the metal and its face: Cu on Cu(100); the atoms of that element that it already has: 1; its other ligands, which are O atoms: 0; the atoms of that element on the cell's terrace: 4)", "what_changes": "the element that it takes", "here": "Br"}, {"series": "A metal's adatom takes a ligand from the terrace and desorbs (the metal and its face: Cu on Cu(100); the element that it takes: Br; the atoms of that element that it already has: 1; its other ligands, which are O atoms: 0)", "what_changes": "the atoms of that element on the cell's terrace", "here": 4}], "method": {"slab": "The slab was cut from the bulk crystal, with 4 atomic layers. The lowest 2 are held at the bulk's places. For this record DFT relaxed all but the 32 held atoms of the slab's 70 (Cu₆₅Br₅), in a periodic cell of 10.07 by 10.07 Å at 90° (1.01 nm²) that is 20 Å high.", "dft": "Plane-wave PAW DFT, with a cutoff of 510 eV (around which the plane waves fade out), a 4×4 mesh of k-points shifted from Γ by 0.5 and 0.5 of a step, Gaussian smearing of 0.2 eV and a dipole correction. Each gas is one molecule in a box, at the same cutoff. Structures were converged on r²SCAN+rVV10's own forces, to 0.03 eV/Å unless a doubt says otherwise, by our optimiser, in which a learned potential only chooses the next point. Each energy is then a single point with a search for lower electronic states, magnetic ones included. The values in rev-vdW-DF2 and RPBE are such single points on r²SCAN+rVV10's structures, and not those methods' own minima or saddles. RPBE has no dispersion term, so can put a state that dispersion binds, as it does a large adsorbed molecule, far too high.", "search": "Paths were searched with the potential PET-MAD (PET-MAD-S 1.6, learned from r²SCAN without spin), with D3(BJ) added. From 4 choices of reacting atoms it relaxed 382 poses with the bonds half made, tried to climb from 11 of them to saddles, and drove the bonds from 40 other starts, and found 48 paths, repeats included. The choices were of these sorts: with Br pulled along the terrace; with Br pulled off the terrace. 4 of the lowest paths were then tried in DFT. Each saddle has a negative curvature in DFT, and was followed down on both sides. A lower path, or another reaction altogether, may exist. Beside those counts, a second search from 49 new starts, with another learned potential, offered DFT one further path. The path from those searches leaves out a move of over 1 Å on the terrace. So a learned potential tried 197 hops, turns and uptakes, in search of a whole route, with any minima that the terrace's symmetry or an exchange of like atoms relates taken as one. DFT sized 6 routes, by a few steps of relaxation at new minima, and across the proposed modes of new saddles. The record gives the best that DFT then followed, with each saddle converged and followed down on both sides. ", "zero_point_terms": "They are harmonic, from the vibrations of 17 atoms at and around the reacting bonds, with all the others held.", "warnings": "The optimiser's points go through the program's interface for dynamics, which can warn of a trajectory's energy whenever the search jumps to an unrelated structure. A real change of electronic state at a given structure shows against its single point, and is then listed as a doubt."}, "known_errors": ["This sort of step hasn't been checked against measurements. In a related check of 14 measured bonds of H, O, Cl and I atoms to metals, r²SCAN+rVV10 overbound by a mean 12% (28% in the four with a halogen), where RPBE erred by 5%.", "In 25 such steps whose site and path were searched again, from other seeds and harder, the barrier moved by a mean 0.09 eV (16%). It fell by 0.1 to 0.2 eV in four, and rose by 0.1 to 0.5 eV in six. ", "Energies are electronic ones, extrapolated to no smearing, with no zero-point, thermal or entropy terms and no spin–orbit coupling. They hold for this slab and coverage, and the slab's size wasn't varied for this case.", "The adatom stands for one that a step edge, an ion or earlier etching has supplied, and the cost of making it isn't included. Real metals often etch through a thicker reacted layer, or as dimers and trimers, which weren't calculated."], "doubts": ["The leaving molecule has an open shell, for which semilocal DFT without spin–orbit coupling is less sure. That bears only on the energies to the gas."], "reacting_bonds": {"mechanism_searched": "The adatom binds one more Br, which may also stay bound to the terrace. The path ends at the adsorbed CuBr₂, if that has a minimum, and the desorption is then given only as an energy.", "bonds_to_form": ["Cu65–Br68"], "bonds_free_to_break_or_stay": ["Cu57–Br68", "Cu60–Br68", "Cu61–Br68", "Cu64–Br68"]}, "outcome": "One saddle was found on the path. The step's largest rise is from the surface before the step to the products apart. The barrier's saddle is that of the approach across the terrace, with the new bond's atoms still 4.2 Å apart. At the path's end the new ligand is on 2 terrace atoms.", "values": [{"quantity": "barrier", "definition": "The energy of the saddle less that of the surface before the step.", "eV": {"r²SCAN+rVV10": 0.37, "rev-vdW-DF2": 0.31, "RPBE": 0.3}, "agreement": "The slab's 2 methods with dispersion span 0.06 eV, or 16% of r²SCAN+rVV10's value.", "zero_point_term_to_add_eV": {"r²SCAN+rVV10": -0.01}}, {"quantity": "reverse barrier", "definition": "The energy of the saddle less that of the path's end.", "eV": {"r²SCAN+rVV10": 0.32, "rev-vdW-DF2": 0.29, "RPBE": 0.33}, "agreement": "The slab's 2 methods with dispersion span 0.03 eV, or 9% of r²SCAN+rVV10's value.", "zero_point_term_to_add_eV": {"r²SCAN+rVV10": 0.0}}, {"quantity": "largest rise", "definition": "Each method's own largest rise from one state to a later one, between the reactants and the products, among the states that it calculated. In r²SCAN+rVV10 it's from the surface before the step to the products apart.", "eV": {"r²SCAN+rVV10": 3.94, "rev-vdW-DF2": 3.31, "RPBE": 1.92}, "agreement": "The slab's 2 methods with dispersion span 0.63 eV, or 16% of r²SCAN+rVV10's value.", "zero_point_term_to_add_eV": {"r²SCAN+rVV10": -0.02}}, {"quantity": "reaction energy", "definition": "The energy of the products apart less that of the surface before the step. It's negative where the step releases energy. The surface after is the lowest of 3 relaxed forms.", "eV": {"r²SCAN+rVV10": 3.94, "rev-vdW-DF2": 3.31, "RPBE": 1.9}, "agreement": "The slab's 2 methods with dispersion agree on the sign, and span 0.63 eV, or 16% of r²SCAN+rVV10's value. RPBE, without dispersion, has the same sign as r²SCAN+rVV10.", "zero_point_term_to_add_eV": {"r²SCAN+rVV10": -0.02}}, {"quantity": "reaction energy before anything leaves", "definition": "The energy of the path's end less that of the surface before the step. The path's end may not be the adsorbed product's lowest form.", "eV": {"r²SCAN+rVV10": 0.05, "rev-vdW-DF2": 0.02, "RPBE": -0.02}, "agreement": "The slab's 2 methods with dispersion agree on the sign, and span 0.03 eV.", "zero_point_term_to_add_eV": {"r²SCAN+rVV10": -0.01}}, {"quantity": "desorption energy of what leaves", "definition": "The energy of the products apart less that of the path's end. It includes the surface's relaxation afterwards, and no barrier to it was searched for. The path's end may not be the adsorbed product's lowest form.", "eV": {"r²SCAN+rVV10": 3.89, "rev-vdW-DF2": 3.29, "RPBE": 1.92}, "agreement": "The slab's 2 methods with dispersion agree on the sign, and span 0.60 eV, or 15% of r²SCAN+rVV10's value. RPBE, without dispersion, has the same sign as r²SCAN+rVV10.", "zero_point_term_to_add_eV": {"r²SCAN+rVV10": -0.01}}], "rate_constants": {"about": "log₁₀ of rates in s⁻¹ over one saddle at one site, by harmonic transition-state theory. Each takes its method's energies, and r²SCAN+rVV10's quantum vibrations of the atoms that the zero-point terms cover, with those under 50 cm⁻¹ raised to that. The spread is that of the methods with dispersion. It isn't the whole error, since tunnelling, other paths, anharmonic motion and the other atoms' entropy are left out. None is given where a barrier is too low for the theory, or from a molecule that the method binds by under 3kT. They haven't been checked against measurements, and aren't rates of growth or etching.", "tables": [{"of": "From the surface before the step over the saddle. The products lie above this saddle, so the whole step can be far slower.", "rates": [{"celsius": 25, "log10_per_second": {"r²SCAN+rVV10": 6.5, "rev-vdW-DF2": 7.5, "RPBE": 7.6}, "spread_in_decades": 1.0}, {"celsius": 250, "log10_per_second": {"r²SCAN+rVV10": 9.2, "rev-vdW-DF2": 9.7, "RPBE": 9.8}, "spread_in_decades": 0.5}, {"celsius": 600, "log10_per_second": {"r²SCAN+rVV10": 10.6, "rev-vdW-DF2": 11.0, "RPBE": 11.0}, "spread_in_decades": 0.4}]}, {"of": "Backwards from the path's end over the saddle.", "rates": [{"celsius": 25, "log10_per_second": {"r²SCAN+rVV10": 6.9, "rev-vdW-DF2": 7.3, "RPBE": 6.7}, "spread_in_decades": 0.4}, {"celsius": 250, "log10_per_second": {"r²SCAN+rVV10": 9.2, "rev-vdW-DF2": 9.4, "RPBE": 9.1}, "spread_in_decades": 0.2}, {"celsius": 600, "log10_per_second": {"r²SCAN+rVV10": 10.4, "rev-vdW-DF2": 10.5, "RPBE": 10.4}, "spread_in_decades": 0.1}]}]}, "notes": ["In the surface after the step the other adsorbed Br atoms are in the lowest arrangement that was relaxed for this record, so the energies to the gas include their rearranging.", "A separate search found no form of the adsorbed product that lies more than 0.05 eV below the path's end in r²SCAN+rVV10.", "rev-vdW-DF2's values are less sure, since the program warned of the leaving gas (fractionally occupied shell)."], "states": {"about": "All of these are r²SCAN+rVV10's, unless a key names another method. An atom's number is its place in the cell, and a bonded neighbour is any atom within about 1.3 times the sum of the covalent radii, which at a saddle can be a mere contact. Energies count from the surface before the step, with any arriving gas far away. An imaginary wavenumber is from DFT's curvature along a direction that the optimiser's model gave, so its size is a lower limit. Atoms' moments are Hirshfeld's. Where a molecule has no bound empty level, its LUMO is a state of its box. A d band's centre is taken from 10 eV below the Fermi level to 5 eV above. The dipole is the whole cell's, and is positive where its positive end is on top.", "in_order": [{"state": "the surface before the step", "is": "a minimum", "energy_eV": 0.0, "lengths_Å": {"Cu65–Br68": 5.47, "Cu57–Br68": 2.61, "Cu60–Br68": 2.48, "Cu61–Br68": 2.66, "Cu64–Br68": 2.51}, "bonded_neighbours_Å": {"Cu57": "8 Cu at 2.52 to 2.55, Br68 2.61, Br69 2.68", "Cu60": "8 Cu at 2.46 to 2.56, Br68 2.48", "Cu61": "8 Cu at 2.52 to 2.53, Br68 2.66, Br67 2.67", "Cu64": "8 Cu at 2.47 to 2.56, Br68 2.51", "Cu65": "Br66 2.31, Cu55 2.35, Cu56 2.41, Cu51 2.41, Cu52 2.44", "Br68": "Cu60 2.48, Cu64 2.51, Cu57 2.61, Cu61 2.66"}, "bader_charges_e": {"Cu57": 0.19, "Cu60": 0.12, "Cu61": 0.19, "Cu64": 0.14, "Cu65": 0.2, "Br68": -0.45}, "work_function_eV": 4.97, "d_band_centres_from_the_fermi_level_eV": {"Cu57": -2.7, "Cu60": -2.69, "Cu61": -2.69, "Cu64": -2.65, "Cu65": -2.4}, "dipole_e_Å": -0.2}, {"state": "the path's start", "is": "a minimum", "energy_eV": 0.0, "lengths_Å": {"Cu65–Br68": 5.47, "Cu57–Br68": 2.61, "Cu60–Br68": 2.48, "Cu61–Br68": 2.66, "Cu64–Br68": 2.51}}, {"state": "the saddle", "is": "a saddle", "energy_eV": 0.37, "lengths_Å": {"Cu65–Br68": 4.15, "Cu57–Br68": 2.58, "Cu60–Br68": 2.34, "Cu61–Br68": 3.95, "Cu64–Br68": 3.69}, "angles_deg": {"Cu57–Br68–Cu65": 111, "Cu60–Br68–Cu65": 82, "Cu61–Br68–Cu65": 141, "Cu64–Br68–Cu65": 120}, "imaginary_wavenumber_per_cm": 43, "bonded_neighbours_Å": {"Cu57": "8 Cu at 2.50 to 2.61, Br68 2.58", "Cu60": "Br68 2.34, 8 Cu at 2.42 to 2.56", "Cu61": "8 Cu at 2.47 to 2.54, Br67 2.57", "Cu64": "8 Cu at 2.49 to 2.56, Br66 2.62", "Cu65": "Cu52 2.36, Cu51 2.37, Cu55 2.41, Cu56 2.47, Br66 2.47", "Br68": "Cu60 2.34, Cu57 2.58"}, "bader_charges_e": {"Cu57": 0.17, "Cu60": 0.13, "Cu61": 0.11, "Cu64": 0.13, "Cu65": 0.18, "Br68": -0.47}, "work_function_eV": 4.94, "dipole_e_Å": -0.18, "other_bonds_since_the_reactants": "Cu64–Br66 formed"}, {"state": "the path's end", "is": "a minimum", "energy_eV": 0.05, "lengths_Å": {"Cu65–Br68": 2.45, "Cu57–Br68": 4.03, "Cu60–Br68": 2.7, "Cu61–Br68": 5.47, "Cu64–Br68": 4.61}, "bonded_neighbours_Å": {"Cu57": "8 Cu at 2.46 to 2.55, Br69 2.59", "Cu60": "8 Cu at 2.50 to 2.55, Br68 2.70", "Cu61": "8 Cu at 2.46 to 2.55, Br67 2.59", "Cu64": "8 Cu at 2.48 to 2.53, Br66 2.82", "Cu65": "Br66 2.43, Br68 2.45, Cu56 2.43, Cu55 2.44, Cu52 2.45, Cu51 2.45", "Br68": "Cu65 2.45, Cu56 2.54, Cu60 2.70"}, "bader_charges_e": {"Cu57": 0.11, "Cu60": 0.1, "Cu61": 0.1, "Cu64": 0.08, "Cu65": 0.32, "Br68": -0.47}, "work_function_eV": 4.93, "dipole_e_Å": -0.18, "other_bonds_since_the_reactants": "Cu56–Br68 and Cu64–Br66 formed"}, {"state": "the surface after the step", "is": "a minimum", "bonded_neighbours_Å": {"Cu57": "8 Cu at 2.46 to 2.60, Br70 2.56", "Cu60": "8 Cu at 2.47 to 2.60, Br70 2.57", "Cu61": "8 Cu at 2.47 to 2.54, Br70 2.57", "Cu64": "8 Cu at 2.47 to 2.55, Br70 2.59"}, "bader_charges_e": {"Cu57": 0.11, "Cu60": 0.11, "Cu61": 0.1, "Cu64": 0.1}, "work_function_eV": 4.7, "dipole_e_Å": -0.04}, {"state": "the leaving gas", "is": "a molecule of CuBr₂", "lengths_Å": {"Cu65–Br68": 2.17}, "bonded_neighbours_Å": {"Cu65": "Br66 2.17, Br68 2.17", "Br68": "Cu65 2.17"}, "bader_charges_e": {"Cu65": 0.71, "Br68": -0.36}, "moments_muB": {"molecule": 1.0, "Cu65": 0.43, "Br66": 0.29, "Br68": 0.29}, "homo_lumo_gap_eV": {"r²SCAN+rVV10": 0.33}}]}, "structures": {"about": "Positions in Å of the reacting groups and the atoms that hold them, with the vacuum along +z. The minima and saddles are r²SCAN+rVV10's. The slab is periodic in its plane, so two bonded atoms may be printed a cell apart.", "the path's start": "Cu51 5.06 -0.02 11.28; Cu52 5.01 2.54 11.41; Cu55 7.57 -0.02 11.27; Cu56 7.57 2.49 11.28; Cu57 10.06 5.04 11.39; Cu60 10.03 2.50 11.34; Cu61 2.51 5.04 11.39; Cu64 2.52 2.51 11.35; Cu65 6.38 1.18 12.91; Br66 4.91 2.63 13.94; Br68 11.28 3.58 13.19", "the saddle": "Cu51 5.04 -0.04 11.24; Cu52 5.07 2.56 11.28; Cu55 7.53 0.06 11.32; Cu56 7.60 2.54 11.39; Cu57 10.10 4.96 11.44; Cu60 10.14 2.43 11.31; Cu61 2.52 5.03 11.34; Cu64 2.58 2.51 11.38; Cu65 6.15 1.23 12.91; Br66 3.95 2.15 13.58; Br68 9.68 3.34 13.41", "the path's end": "Cu51 5.06 -0.03 11.29; Cu52 5.02 2.52 11.32; Cu55 7.54 -0.03 11.28; Cu56 7.56 2.53 11.30; Cu57 10.09 5.03 11.35; Cu60 10.08 2.53 11.39; Cu61 2.50 5.03 11.35; Cu64 2.51 2.53 11.37; Cu65 6.32 1.25 12.96; Br66 4.12 2.03 13.63; Br68 8.57 2.02 13.57"}, "run_times": ["search for an adatom's site with the learned potential PET-MAD and D3(BJ), 2 runs (70 atoms): 437 to 470 s each on 16 vCPUs (AMD EPYC).", "r²SCAN+rVV10 relaxation, with the learned potential PET-MAD choosing the steps, 18 runs (67 to 70 atoms): 87 to 432 s each on 16 vCPUs (AMD EPYC, AMD EPYC 9755, Intel Xeon, Intel Xeon 6975P-C, Intel Xeon Platinum 8375C, Intel Xeon Platinum 8488C).", "r²SCAN+rVV10 single point, with a search for lower electronic states, 22 runs (67 to 70 atoms): 420 to 1,612 s each on 16 vCPUs (AMD EPYC, AMD EPYC 9755, Intel Xeon, Intel Xeon Platinum 8488C).", "r²SCAN+rVV10 relaxations of a molecule in the DFT code, from several shapes and spins (3 atoms): 706 s on 8 vCPUs (AMD EPYC).", "starts for a second search with the learned potential PET-MAD and D3(BJ), 2 runs (70 atoms): 132 to 234 s each on 8 vCPUs (AMD EPYC, Intel Xeon).", "searches for saddles and their ends with a learned potential, and not DFT, 7 runs (70 atoms): 8 to 61 s each on one shared H100.", "single points on a second search's paths with the learned potential PET-MAD and D3(BJ), 2 runs (70 atoms): 37 to 40 s each on 4 vCPUs (AMD EPYC).", "search for the step's paths with the learned potential PET-MAD and D3(BJ), 2 runs (70 atoms): 488 to 578 s each on 16 vCPUs (AMD EPYC, Intel Xeon).", "r²SCAN+rVV10 search for saddles and their ends in the DFT code, with the learned potential PET-MAD choosing the steps, 3 runs (70 atoms): 1,712 to 3,076 s each on 16 vCPUs (AMD EPYC 9755, Intel Xeon).", "relaxations with the learned potential PET-MAD and D3(BJ) (67 atoms): 344 s on 8 vCPUs (AMD EPYC).", "r²SCAN+rVV10 relaxation of a molecule in the DFT code, with the learned potential PET-MAD choosing the steps, 2 runs (3 atoms): 113 to 189 s each on 8 vCPUs (AMD EPYC).", "r²SCAN+rVV10 single point of a molecule in the DFT code, with a search for lower electronic states, 2 runs (3 atoms): 22 to 29 s each on 8 vCPUs (AMD EPYC).", "rev-vdW-DF2 single point of a molecule in the DFT code, with a search for lower electronic states (3 atoms): 70 s on 8 vCPUs (AMD EPYC).", "RPBE single point of a molecule in the DFT code, with a search for lower electronic states (3 atoms): 27 s on 8 vCPUs (AMD EPYC).", "rev-vdW-DF2 single point, with a search for lower electronic states, 2 runs (70 atoms): 532 to 582 s each on 16 vCPUs (AMD EPYC 9755, Intel Xeon Platinum 8488C).", "RPBE single point, with a search for lower electronic states, 2 runs (70 atoms): 404 to 507 s each on 16 vCPUs (AMD EPYC 9755).", "rev-vdW-DF2 single points on 3 structures in the DFT code, with a search for lower electronic states, 2 runs (70 atoms): 842 to 1,167 s each on 16 vCPUs (AMD EPYC, AMD EPYC 9755).", "RPBE single points on 3 structures in the DFT code, with a search for lower electronic states, 2 runs (70 atoms): 562 to 1,200 s each on 16 vCPUs (AMD EPYC, AMD EPYC 9755).", "r²SCAN+rVV10 force constants by finite differences in the DFT code, 7 runs (67 to 70 atoms): 1,894 to 7,131 s each on 16 vCPUs (AMD EPYC, AMD EPYC 9755, Intel Xeon).", "r²SCAN+rVV10 force constants by finite differences in the DFT code (3 atoms): 142 s on 8 vCPUs (AMD EPYC).", "relaxations with a learned potential, and not DFT (70 atoms): 1 s on one shared H100.", "r²SCAN+rVV10 rough relaxation of a proposed minimum in the DFT code, with the learned potential PET-MAD choosing the steps, 4 runs (70 atoms): 129 to 225 s each on 16 vCPUs (AMD EPYC 9755, Intel Xeon 6975P-C).", "r²SCAN+rVV10 rough relaxation of a proposed saddle across its mode in the DFT code, with the learned potential PET-MAD choosing the steps, 7 runs (70 atoms): 145 to 289 s each on 16 vCPUs (AMD EPYC 9755, Intel Xeon 6975P-C)."]}